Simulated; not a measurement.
{"series": "Wet etching by water, with 4 further water molecules: Si–NHSiH₃, with NH₂ or OH on the centre", "what_changes": "the number of OH groups on the centre", "about": "These values are gathered from the members' own records, and the series may have further members that aren't given here. A pair of members is compared in the methods that have both. The methods disagree on it if two put it in opposite orders, each by more than any stated margin, and it's otherwise too close to tell if one is within that margin. Signs are counted likewise. A percentage is null where the mean size is within the margin. Agreement between methods doesn't show that they're right.", "quantities": [{"quantity": "the free-energy barrier at 25 °C, in kJ/mol, as the largest rise from the separate reactants, their complex or an intermediate", "methods_and_checks": ["Each cluster is a free molecule, whose name gives the bond that breaks after a dash, or as atoms 1 and 2 of its SMILES, and one step's rate isn't a film's etch rate. The functionals' values are def2-TZVPD single points by PySCF 2.15.1, in SMD water unless another continuum is named, on B3LYP-D4's structures, which a learned potential proposed, and with B3LYP-D4's vibrations. Any CCSD(T) is Psi4 1.11's DLPNO, with MP2's correction to the basis limit and ωB97M-V's solvation. The separate reactants are the cluster alone, and the etchant with its waters, each at 1 mol/L but for water, which is pure. Every method's barrier is along the path whose top is the lowest found by ωB97M-V, though it may start from a minimum beside that path, and every method's highest free energy is on that same path, which needn't be the lowest by the other methods. These calculations missed their check against measurements. ωB97M-V's barriers are 13 kJ/mol (17%) off on average for molecules in water, and order 49 of 53 clearly different pairs rightly, but its differences are about as far off as the measured ones are large. Against films' etch rates it's 27 kJ/mol (30%) off for Si, Ge and their compounds, and 44 (54%) too low for metals' oxides. It orders only 24 of 35 clear pairs of films rightly, and wrongly makes nitride faster than silica in dilute HF, and Ge slower than Si in H₂O₂."], "members": [{"member": "Si(NH₂)₂(OH)–NHSiH₃", "note": "Associative.", "ωB97M-V": 58.3, "PBE0-D3(BJ)": 54.5, "ωB97M-V in C-PCM": 71.6}, {"member": "Si(OH)₃–NHSiH₃", "note": "Associative.", "ωB97M-V": 87.9, "PBE0-D3(BJ)": 79.9, "r²SCAN-D4": 68.4, "LC-ωPBE-D3(BJ)": 84.2, "ωB97M-V in C-PCM": 89.9}]}, {"quantity": "the path's highest free energy above the separate reactants at 25 °C, in kJ/mol", "methods_and_checks": ["Each cluster is a free molecule, whose name gives the bond that breaks after a dash, or as atoms 1 and 2 of its SMILES, and one step's rate isn't a film's etch rate. The functionals' values are def2-TZVPD single points by PySCF 2.15.1, in SMD water unless another continuum is named, on B3LYP-D4's structures, which a learned potential proposed, and with B3LYP-D4's vibrations. Any CCSD(T) is Psi4 1.11's DLPNO, with MP2's correction to the basis limit and ωB97M-V's solvation. The separate reactants are the cluster alone, and the etchant with its waters, each at 1 mol/L but for water, which is pure. Every method's barrier is along the path whose top is the lowest found by ωB97M-V, though it may start from a minimum beside that path, and every method's highest free energy is on that same path, which needn't be the lowest by the other methods. These calculations missed their check against measurements. ωB97M-V's barriers are 13 kJ/mol (17%) off on average for molecules in water, and order 49 of 53 clearly different pairs rightly, but its differences are about as far off as the measured ones are large. Against films' etch rates it's 27 kJ/mol (30%) off for Si, Ge and their compounds, and 44 (54%) too low for metals' oxides. It orders only 24 of 35 clear pairs of films rightly, and wrongly makes nitride faster than silica in dilute HF, and Ge slower than Si in H₂O₂."], "members": [{"member": "Si(NH₂)₂(OH)–NHSiH₃", "ωB97M-V": 58.3, "PBE0-D3(BJ)": 54.5, "ωB97M-V in C-PCM": 71.6}, {"member": "Si(OH)₃–NHSiH₃", "ωB97M-V": 87.9, "PBE0-D3(BJ)": 79.9, "r²SCAN-D4": 68.4, "LC-ωPBE-D3(BJ)": 84.2, "ωB97M-V in C-PCM": 89.9}]}, {"quantity": "the free energy of the whole reaction with the neutral reagent, between separate molecules with no explicit water at 25 °C, in kJ/mol", "methods_and_checks": ["Each cluster is a free molecule, whose name gives the bond that breaks after a dash, or as atoms 1 and 2 of its SMILES, and one step's rate isn't a film's etch rate. The functionals' values are def2-TZVPD single points by PySCF 2.15.1, in SMD water unless another continuum is named, on B3LYP-D4's structures, which a learned potential proposed, and with B3LYP-D4's vibrations. Any CCSD(T) is Psi4 1.11's DLPNO, with MP2's correction to the basis limit and ωB97M-V's solvation. The separate reactants are the cluster alone, and the etchant with its waters, each at 1 mol/L but for water, which is pure.", "Against eight measured equilibria, ωB97M-V's net reactions are 28 kJ/mol (109%) too favourable for the four in which HF replaces a borate's OH, and 6 (47%) off on average for the rest."], "members": [{"member": "Si(NH₂)₂(OH)–NHSiH₃", "ωB97M-V": -39.7, "PBE0-D3(BJ)": -37.1, "r²SCAN-D4": -42.0, "LC-ωPBE-D3(BJ)": -36.2, "CCSD(T)": -38.1, "ωB97M-V in C-PCM": -42.7}, {"member": "Si(OH)₃–NHSiH₃", "ωB97M-V": -37.4, "PBE0-D3(BJ)": -35.2, "r²SCAN-D4": -40.4, "LC-ωPBE-D3(BJ)": -33.6, "CCSD(T)": -36.3, "ωB97M-V in C-PCM": -41.5}], "agreement": {"margin": 4.0, "all methods": {"on_each_member's_sign": {"agree": 2, "disagree": 0}, "on_each_pair's_order": {"agree": 0, "disagree": 0, "too_close_to_tell": 1}}, "PBE0-D3(BJ) against ωB97M-V": {"on_each_member's_sign": {"agree": 2, "disagree": 0}, "on_each_pair's_order": {"agree": 0, "disagree": 0, "too_close_to_tell": 1}, "mean_difference": 2.4, "mean_absolute_difference_as_percent_of_the_mean_size": 6.2, "mean_absolute_difference_in_changes_between_members_as_percent_of_their_mean_size": null}, "r²SCAN-D4 against ωB97M-V": {"on_each_member's_sign": {"agree": 2, "disagree": 0}, "on_each_pair's_order": {"agree": 0, "disagree": 0, "too_close_to_tell": 1}, "mean_difference": -2.65, "mean_absolute_difference_as_percent_of_the_mean_size": 6.9, "mean_absolute_difference_in_changes_between_members_as_percent_of_their_mean_size": null}, "LC-ωPBE-D3(BJ) against ωB97M-V": {"on_each_member's_sign": {"agree": 2, "disagree": 0}, "on_each_pair's_order": {"agree": 0, "disagree": 0, "too_close_to_tell": 1}, "mean_difference": 3.65, "mean_absolute_difference_as_percent_of_the_mean_size": 9.5, "mean_absolute_difference_in_changes_between_members_as_percent_of_their_mean_size": null}, "CCSD(T) against ωB97M-V": {"on_each_member's_sign": {"agree": 2, "disagree": 0}, "on_each_pair's_order": {"agree": 0, "disagree": 0, "too_close_to_tell": 1}, "mean_difference": 1.35, "mean_absolute_difference_as_percent_of_the_mean_size": 3.5, "mean_absolute_difference_in_changes_between_members_as_percent_of_their_mean_size": null}, "ωB97M-V in C-PCM against ωB97M-V": {"on_each_member's_sign": {"agree": 2, "disagree": 0}, "on_each_pair's_order": {"agree": 0, "disagree": 0, "too_close_to_tell": 1}, "mean_difference": -3.55, "mean_absolute_difference_as_percent_of_the_mean_size": 9.2, "mean_absolute_difference_in_changes_between_members_as_percent_of_their_mean_size": null}}}]}